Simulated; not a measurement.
{"material": "amorphous Co₈₅Nb₁₀Zr₅", "nominal_atomic_percent": {"Co": 85, "Nb": 10, "Zr": 5}, "how_its_cells_were_made": "The learned potential PET-OMat-S 1.0 cooled 4 melts of about 100 atoms (starting temperature 1600 to 1900 K) at 13 to 15 K/ps, with its pressure corrected to DFT's, to 45% of their starting temperature, and then to 300 K in a few ps. VASP, in r²SCAN at one k-point, with collinear spin from a ferromagnetic start, then relaxed each glass's atoms and volume at 0 K. So fast a quench leaves more disorder than a real glass has, and the composition may really crystallise or unmix.", "cell": "Number 2 of 4. One cell's values scatter about the glass's.", "atoms_in_the_cell": {"Co": 86, "Nb": 10, "Zr": 5}, "structure": {"method": "A learned potential's quench, relaxed in r²SCAN by VASP.", "cubic_cell_side_angstrom": 10.701, "positions_angstrom": {"Co": [[4.11, 4.17, 1.57], [1.24, 0.51, 7.11], [7.8, 8.88, 6.4], [9.99, 3.49, 2.81], [5.98, 1.77, 7.04], [2.85, 5.56, 3.11], [7.68, 3.98, 3.26], [5.65, 3.15, 10.6], [10.52, 1.38, 1.96], [4.77, 9.74, 8.26], [3.97, 9.7, 4.36], [0.6, 10.04, 9.6], [3.56, 7.28, 5.12], [2.58, 8.87, 9.02], [6.77, 8.94, 1.81], [8.95, 6.85, 9.74], [3.8, 2.83, 8.4], [0.75, 5.21, 10.45], [1.89, 10.05, 2.75], [3.65, 5.07, 7.74], [3.11, 9.33, 6.65], [10.22, 7.51, 5.94], [0.64, 6.04, 2.14], [0.13, 6.66, 8.39], [2.9, 7.89, 2.96], [2.75, 0.53, 8.9], [10.42, 1.49, 5.47], [0.2, 8.22, 3.06], [1.28, 6.64, 4.51], [8.57, 10.58, 1.97], [7.18, 6.68, 2.69], [0.8, 8.87, 7.53], [4.3, 7.99, 10.39], [5.58, 5.88, 6.75], [1.95, 6.88, 6.88], [10.5, 10.53, 3.72], [3.32, 3.29, 3.84], [10.35, 3.02, 7.3], [2.69, 6.29, 0.9], [0.28, 7.53, 0.15], [10.2, 3.09, 0.34], [9.25, 8.52, 8.06], [9.26, 3.51, 5.11], [6.22, 0.06, 3.45], [5.26, 1.13, 9.19], [7.11, 10.48, 8.13], [3.84, 10.4, 0.0], [4.87, 6.81, 1.8], [5.37, 8.25, 6.14], [6.69, 2.23, 4.69], [4.61, 3.49, 6.09], [9.8, 4.45, 9.1], [4.49, 9.37, 1.93], [2.87, 4.24, 10.04], [2.85, 5.08, 5.51], [10.05, 9.83, 5.87], [4.55, 1.51, 4.75], [5.82, 10.42, 5.88], [3.76, 0.93, 6.87], [0.28, 5.11, 6.22], [8.04, 0.44, 5.61], [2.2, 8.75, 0.74], [2.28, 0.47, 4.94], [1.45, 4.59, 8.11], [1.45, 8.93, 5.03], [8.16, 2.43, 6.85], [1.01, 4.28, 4.11], [7.14, 6.98, 5.27], [4.09, 7.41, 7.89], [8.14, 2.41, 1.48], [5.6, 8.12, 3.75], [8.66, 1.52, 3.62], [6.01, 9.49, 10.25], [9.62, 0.84, 10.6], [6.0, 3.95, 8.07], [1.64, 0.67, 0.61], [6.84, 7.14, 0.32], [10.68, 9.73, 1.26], [7.31, 5.17, 9.56], [2.35, 6.58, 9.33], [9.09, 7.78, 1.64], [6.41, 4.78, 1.39], [5.73, 2.67, 2.51], [7.0, 4.24, 5.76], [3.54, 2.1, 0.07], [1.21, 1.97, 3.67]], "Nb": [[8.52, 9.32, 10.34], [1.05, 2.31, 9.34], [4.9, 5.62, 9.98], [3.65, 1.14, 2.41], [1.68, 3.54, 1.56], [9.6, 0.42, 7.95], [8.3, 8.94, 3.92], [6.33, 0.77, 0.91], [6.62, 7.72, 8.49], [2.04, 2.8, 6.24]], "Zr": [[7.97, 2.54, 9.42], [5.33, 5.18, 3.99], [8.93, 5.18, 1.02], [9.33, 5.94, 4.05], [8.54, 5.62, 7.19]]}}, "density": {"method": "The volume that VASP's r²SCAN gave after the learned potential's quench.", "known_error": "Against 31 measured amorphous metals it was 3% high on average, and its root-mean-square error in a change was 9%.", "g_per_cm3": 8.75}}